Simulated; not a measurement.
{"material": "HfNI on HfS₂", "family": "stacked monolayers of unlike semiconductors", "design": {"first": "HfS2", "second": "HfNI"}, "what": "The band offsets of one monolayer on another. The barrier for an electron is the second sheet's conduction edge less the first's, and for a hole the first's valence edge less the second's. Where a sheet's two faces are of different elements, the one named last faces the other sheet. A polar sheet's free structure may be given either way up. No sheet's stability was tested. Structures are Cartesian, in Å.", "method": "Each free sheet is relaxed in r²SCAN+rVV10 within its structure type, after a rough relaxation in PBEsol. Its band edges against the vacuum are HSE06's, with r²SCAN's shift by spin–orbit coupling. A slightly strained common cell, relaxed in r²SCAN+rVV10, adds the dipole that joining makes. It stands for a twisted or incommensurate stack, on which the spacing and binding depend. The sheets' mixing of states and screening of each other are left out, as are excitons, and an alloy is one ordered cell. All is in VASP, without spin polarisation.", "check_against_measurements": {"summary": "No barrier for electrons was scored against a measurement in this family. Five between dichalcogenides of Mo, W or Pt were missed by 0.07 eV on average (Baranowski 2017, Li 2021, Catanzaro 2023, Zhao 2024, Zhang 2025). The one that was found for another sheet, from MoS₂ into BN, is converted from two measurements for holes that disagree (Xing 2020, Huberich 2026), and the calculation is 1.3 eV under their mean. The barrier for holes failed its check, mostly through doubtful measurements that it missed by up to 2.8 eV, as from WSe₂ into SnS₂ (Zribi 2019). It was 0.4 to 0.5 eV too small into BN from three dichalcogenides (Ulstrup 2019, Sushko 2020, Magorrian 2022), and 0.4 too large from MoSe₂ into PbI₂ (Xiao 2020). From WS₂ into GaS it is 0.97 eV, against 0.58 for stoichiometric GaS and 0.92 for a sulphur-poor film (Lu 2021). The least change below is a guess from those misses. No binding energy was checked.", "properties": {"barrier for electrons": {"bar": "unchecked", "least_change_taken_as_resolved": "0.6 eV"}}, "failed": {"barrier for holes": "an error in a change of 1.12 eV, against a bar of 0.35 and 1.07 for predicting no change, mostly through three doubtful measurements among nine"}}, "first": {"name": "HfS2", "formula": "HfS2", "structure_type": "octahedra, like CdI₂", "edges_against_the_facing_vacuum_eV": {"r2SCAN": {"valence": -6.692, "conduction": -5.065}, "HSE06": {"valence": -6.999, "conduction": -4.911}, "HSE06_with_spin_orbit_shift": {"valence": -6.925, "conduction": -4.918}}, "edges_in_this_cell's_zone": ["Γ", "M"], "gap_eV": 2.007, "least_direct_gap_eV": 2.883, "vacuum_rise_from_far_to_facing_side_eV": 0.0, "before_relaxing": {"symbols": ["S", "Hf", "S"], "cell": [[3.6465, 0.0, 0.0], [-1.82325, 3.157962, 0.0], [0.0, 0.0, 16.877623]], "positions": [[-0.0, 2.105308, 7.0], [0.0, 0.0, 8.438812], [1.82325, 1.052654, 9.877623]]}, "relaxed": {"symbols": ["S", "Hf", "S"], "cell": [[3.628752, 0.0, 0.0], [-1.814376, 3.142591, 0.0], [0.0, 0.0, 16.875097]], "positions": [[-0.0, 2.095061, 7.0], [-0.0, 0.0, 8.437548], [1.814376, 1.04753, 9.875097]]}}, "second": {"name": "HfNI", "formula": "HfNI", "structure_type": "like β-ZrNCl", "edges_against_the_facing_vacuum_eV": {"r2SCAN": {"valence": -5.295, "conduction": -4.023}, "HSE06": {"valence": -5.589, "conduction": -3.805}, "HSE06_with_spin_orbit_shift": {"valence": -5.179, "conduction": -3.813}}, "edges_in_this_cell's_zone": ["Γ", "K"], "gap_eV": 1.367, "least_direct_gap_eV": 2.448, "vacuum_rise_from_far_to_facing_side_eV": 0.0, "before_relaxing": {"symbols": ["I", "Hf", "N", "N", "Hf", "I"], "cell": [[3.62, 0.0, 0.0], [-1.81, 3.135012, 0.0], [0.0, 0.0, 21.151908]], "positions": [[1.81, 1.045004, 7.0], [0.0, 0.0, 9.275954], [-0.0, 2.090008, 9.725954], [0.0, 0.0, 11.425954], [-0.0, 2.090008, 11.875954], [1.81, 1.045004, 14.151908]]}, "relaxed": {"symbols": ["I", "Hf", "N", "N", "Hf", "I"], "cell": [[3.686929, 0.0, 0.0], [-1.843465, 3.192975, 0.0], [0.0, 0.0, 20.91939]], "positions": [[1.843465, 1.064325, 7.0], [0.0, -0.0, 9.194117], [0.0, 2.12865, 9.592948], [0.0, -0.0, 11.326442], [0.0, 2.12865, 11.725273], [1.843465, 1.064325, 13.91939]]}}, "alignment": "type II, with electrons in HfS₂ and holes in HfNI, 0.36 eV apart", "barriers_from_first_into_second_eV": {"electron": 1.004, "hole": -1.645}, "stack": {"principal_strains": [[0.008, 0.008], [-0.0079, -0.0079]], "spacing_A": 3.561, "rigid_binding_meV_per_A2": 14.82, "rise_of_second_sheet_by_the_dipole_eV": -0.101, "before_relaxing": {"symbols": ["S", "Hf", "S", "S", "Hf", "S", "S", "Hf", "S", "S", "Hf", "S", "S", "Hf", "S", "S", "Hf", "S", "S", "Hf", "S", "I", "Hf", "N", "N", "Hf", "I", "I", "Hf", "N", "N", "Hf", "I", "I", "Hf", "N", "N", "Hf", "I", "I", "Hf", "N", "N", "Hf", "I", "I", "Hf", "N", "N", "Hf", "I", "I", "Hf", "N", "N", "Hf", "I", "I", "Hf", "N", "N", "Hf", "I"], "cell": [[9.678042, 0.0, 0.0], [-4.839022, 8.381431, 0.0], [0.0, 0.0, 27.331487]], "positions": [[4.147732, 0.798231, 7.0], [6.221598, 1.197347, 8.437548], [4.839021, 2.79381, 9.875097], [3.456443, 4.390273, 7.0], [5.530309, 4.789389, 8.437548], [4.147732, 6.385852, 9.875097], [0.691288, 1.995579, 7.0], [2.765154, 2.394695, 8.437548], [1.382577, 3.991158, 9.875097], [2.765153, 7.982315, 7.0], [0.0, 0.0, 8.437548], [8.295465, 1.596463, 9.875097], [-1e-06, 5.587621, 7.0], [2.073865, 5.986737, 8.437548], [0.691288, 7.5832, 9.875097], [6.912886, 3.192926, 7.0], [-0.691289, 3.592042, 8.437548], [-2.073867, 5.188505, 9.875097], [-3.456445, 6.784968, 7.0], [-1.382579, 7.184084, 8.437548], [2.073866, 0.399116, 9.875097], [0.309998, 5.757621, 20.331487], [1.692576, 7.354084, 18.13737], [2.383865, 5.358505, 17.738539], [1.692576, 7.354084, 16.005045], [2.383865, 5.358505, 15.606214], [0.309998, 5.757621, 13.412097], [3.075154, 3.362926, 20.331487], [4.457732, 4.959389, 18.13737], [5.14902, 2.96381, 17.738539], [4.457732, 4.959389, 16.005045], [5.14902, 2.96381, 15.606214], [3.075154, 3.362926, 13.412097], [5.840309, 0.968231, 20.331487], [7.222887, 2.564695, 18.13737], [7.914176, 0.569116, 17.738539], [7.222887, 2.564695, 16.005045], [7.914176, 0.569116, 15.606214], [5.840309, 0.968231, 13.412097], [6.531597, 4.560273, 20.331487], [-1.763867, 6.156737, 18.13737], [-1.072578, 4.161158, 17.738539], [-1.763867, 6.156737, 16.005045], [-1.072578, 4.161158, 15.606214], [6.531597, 4.560273, 13.412097], [-0.38129, 2.165579, 20.331487], [1.001288, 3.762042, 18.13737], [1.692577, 1.766463, 17.738539], [1.001288, 3.762042, 16.005045], [1.692577, 1.766463, 15.606214], [-0.38129, 2.165579, 13.412097], [-2.455157, 8.152315, 20.331487], [3.766443, 1.367347, 18.13737], [-0.38129, 7.7532, 17.738539], [3.766443, 1.367347, 16.005045], [-0.38129, 7.7532, 15.606214], [-2.455157, 8.152315, 13.412097], [3.766442, 6.954968, 20.331487], [0.31, 0.17, 18.13737], [5.840308, 6.555852, 17.738539], [0.31, 0.17, 16.005045], [5.840308, 6.555852, 15.606214], [3.766442, 6.954968, 13.412097]]}, "relaxed": {"symbols": ["S", "Hf", "S", "S", "Hf", "S", "S", "Hf", "S", "S", "Hf", "S", "S", "Hf", "S", "S", "Hf", "S", "S", "Hf", "S", "I", "Hf", "N", "N", "Hf", "I", "I", "Hf", "N", "N", "Hf", "I", "I", "Hf", "N", "N", "Hf", "I", "I", "Hf", "N", "N", "Hf", "I", "I", "Hf", "N", "N", "Hf", "I", "I", "Hf", "N", "N", "Hf", "I", "I", "Hf", "N", "N", "Hf", "I"], "cell": [[9.678042, 0.0, 0.0], [-4.839022, 8.381431, 0.0], [0.0, 0.0, 27.358356]], "positions": [[4.148392, 0.797285, 7.000349], [6.221085, 1.197547, 8.423551], [4.839878, 2.794152, 9.853311], [3.45474, 4.389974, 7.0], [5.530535, 4.788166, 8.423125], [4.150591, 6.382644, 9.83984], [0.690807, 1.995744, 7.000667], [2.765766, 2.395883, 8.423886], [1.381719, 3.990497, 9.853435], [2.764937, 7.982808, 7.00098], [-0.000656, 0.000435, 8.422923], [8.292286, 1.593445, 9.846674], [0.001355, 5.587599, 7.000501], [2.072594, 5.986641, 8.42562], [0.69176, 7.583431, 9.852174], [6.914278, 3.193584, 7.000432], [-0.69026, 3.591849, 8.425751], [-2.070727, 5.190899, 9.84763], [-3.456937, 6.784924, 7.000752], [-1.381961, 7.183526, 8.424375], [2.07057, 0.402809, 9.840022], [0.309851, 5.757503, 20.358117], [1.692288, 7.353942, 18.159597], [2.38437, 5.358644, 17.753374], [1.690828, 7.353606, 16.015793], [2.383491, 5.358478, 15.609924], [0.308386, 5.756543, 13.401621], [3.075065, 3.363057, 20.358193], [4.457692, 4.959119, 18.159571], [5.149118, 2.964001, 17.753109], [4.457333, 4.958341, 16.015738], [5.149073, 2.963821, 15.60834], [3.075909, 3.363393, 13.403548], [5.840294, 0.968402, 20.358289], [7.222692, 2.564482, 18.159454], [7.914237, 0.568291, 17.753215], [7.223124, 2.564967, 16.015418], [7.914142, 0.569111, 15.610121], [5.841058, 0.969708, 13.403589], [6.531734, 4.560331, 20.358179], [-1.763815, 6.156618, 18.15958], [-1.072484, 4.160443, 17.753114], [-1.762957, 6.155257, 16.016178], [-1.072183, 4.161061, 15.609471], [6.526682, 4.557239, 13.408293], [-0.381299, 2.165546, 20.358299], [1.001192, 3.762104, 18.159776], [1.69258, 1.767004, 17.753441], [1.00164, 3.763022, 16.015811], [1.692796, 1.766989, 15.610217], [-0.375384, 2.167638, 13.409272], [-2.455167, 8.152309, 20.358356], [3.766603, 1.367836, 18.159545], [-0.382075, 7.753712, 17.753198], [3.766806, 1.368485, 16.015467], [-0.381477, 7.753058, 15.609535], [-2.452817, 8.146747, 13.41759], [3.766556, 6.95496, 20.358282], [0.310111, 0.170282, 18.159738], [5.839743, 6.556372, 17.753342], [0.310682, 0.1707, 16.016072], [5.840382, 6.5555, 15.611154], [3.763026, 6.960467, 13.418045]]}}, "run_times": ["r²SCAN+rVV10 relaxation of a free sheet in VASP, on 9×9 k-points, 2 runs (3 to 6 atoms): 265 to 476 s each on 16 vCPUs (Intel Xeon).", "r²SCAN and HSE06 bands of a free sheet in VASP, on 18×18 k-points (3 atoms): 206 s on 16 vCPUs (Intel Xeon).", "r²SCAN bands of a free sheet with spin–orbit coupling in VASP, on 36×36 k-points (3 atoms): 525 s on 16 vCPUs (AMD EPYC).", "r²SCAN and HSE06 bands of a free sheet in VASP, on 12×12 k-points (6 atoms): 1,284 s on 16 vCPUs (AMD EPYC).", "r²SCAN bands of a free sheet with spin–orbit coupling in VASP, on 24×24 k-points (6 atoms): 400 s on 16 vCPUs (AMD EPYC).", "r²SCAN+rVV10 search for the stack's spacing in VASP, on 3×3 k-points (63 atoms): 850 s on 16 vCPUs (AMD EPYC).", "r²SCAN+rVV10 relaxation of the stack in VASP, on 3×3 k-points (63 atoms): 1,822 s on 16 vCPUs (AMD EPYC).", "r²SCAN+rVV10 energy and dipole of the stack in VASP, on 3×3 k-points (63 atoms): 1,403 s on 16 vCPUs (AMD EPYC).", "r²SCAN+rVV10 energy and dipole of the stack's lower sheet in VASP, on 3×3 k-points (21 atoms): 435 s on 16 vCPUs (AMD EPYC).", "r²SCAN+rVV10 energy and dipole of the stack's upper sheet in VASP, on 3×3 k-points (42 atoms): 791 s on 16 vCPUs (AMD EPYC)."]}